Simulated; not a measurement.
{"formula": "MgMnCr2Se6", "space_group": "R3", "property": "band gap", "method": {"name": "HSE06, without phonons or spin–orbit coupling", "program": "dft", "known_error": "In our tests HSE06 and r²SCAN disagreed on which magnets are half-metals, as on Co₂MnSi and Co₂FeSi, and we have no test of one spin's gap against measurement."}, "notes": ["HSE06 exaggerates a metal's splitting of the spins, and can make a half-metal of one that really has no such gap, or no moments.", "The calculation keeps the crystal's symmetry, so it could miss a gap that needs orbitals or charges to order, or atoms to pair.", "The remaining notes are on the crystal's structure and ground state.", "r²SCAN can give a metal moments that are too large, or that the real one lacks, and can choose the wrong order."], "caution": "The crystal's structure or ground state is in some doubt; see the notes after the results.", "values": {"band_gap_eV": 0.0, "gap_of_one_spin_eV": 2.22}, "structure": {"cell": {"a": 6.44, "c": 17.253}, "sites": [["Mg", "3a", 0, 0, 0], ["Mn", "3a", 0, 0, 0.4903], ["Cr", "3a", 0, 0, 0.3007], ["Cr", "3a", 0, 0, 0.8065], ["Se", "9b", 0.0178, 0.6706, 0.5628], ["Se", "9b", 0.0213, 0.3743, 0.0656]], "relaxed_in": "r²SCAN", "starting_structure": "a calculated one from the Alexandria database"}, "ground_state": {"method": "r²SCAN", "program": "dft", "energy_above_hull_meV_per_atom": 88, "band_gap_eV": 0.0, "magnetic_order": "ferromagnetic"}, "notes_on_the_results": {"notes": ["The valence and conduction bands overlap, by at least 0.17 eV.", "It is a half-metal in HSE06: the minority spin has a gap of 2.22 eV, with the Fermi level about 0.4 eV above the gap's lower edge.", "In r²SCAN it is a half-metal too.", "The remaining notes are on the crystal's structure and ground state.", "The ground state's bands, in r²SCAN, touch or overlap only slightly, and that functional can close a real gap."]}, "run_times": {"this_property": ["HSE06 single point with band energies, 2 runs (10 atoms, 98 k-points, bands at 5 k-points, spin-polarised): 1.8 to 2.5 min each on 16 vCPUs (AMD EPYC).", "PBEsol+U single point, 6 runs (10 atoms, 16 k-points, spin-polarised): 7 to 15 s each on 4 vCPUs (AMD EPYC), summing to 75 s.", "PBEsol+U search for the lowest filling of the orbitals (10 atoms, 16 k-points, spin-polarised, light settings): 1.9 min on 4 vCPUs (AMD EPYC).", "Together these used 80 vCPU-minutes."]}}